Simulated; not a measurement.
{"formula": "C4H5O4NS", "space_group": "P-1", "property": "orbital make-up of the electronic states", "method": {"name": "r²SCAN+rVV10, with Löwdin's projections of the states", "program": "our DFT code", "known_error": "In our tests on 61 crystals, our DFT code and VASP agreed within 0.05 eV on a centre and 1 point on a share nine times in ten, but another choice of orbitals often changes a share by 10 to 60% of itself, and typically moves a centre by 0.1 eV, or by 0.3 for an early metal's d and 0.7 for a metal's p."}, "notes": ["Our DFT code projects the states on free atoms' orbitals, made orthogonal by Löwdin's method, and our own script averages over energy, so counts and shares are approximate.", "A shell's centre is the mean energy of the middle 80% of its filled states, over all its element's atoms, and its marks are the means around their 10% and 90% points. Its count includes its share of the bonds, so a formally empty shell has one too.", "Energies are from the valence-band top, and states are counted down to −12 eV. A shell may have gaps between its marks, so its centre is a mean and needn't be a level. Weight in a distant band can pull a mark far out, and the centre too.", "The shares of the highest filled and the lowest empty state are means over any states that are degenerate with them. Those within 0.3 eV can differ, since a flatter band nearby can outweigh that state.", "The rest of the states lies in shells that aren't named, such as most elements' outer s, or in no orbital, as between the atoms.", "The remaining notes are on the crystal's structure and ground state.", "In a crystal of molecules, the gap in r²SCAN+rVV10 was typically 35 to 45% narrower than by G₀W₀ in our tests."], "caution": "Some of these results are doubtful; see the notes after them.", "values": {"filled_shells": {"C 2p": {"electrons_per_atom": 2.6, "centre_eV": -4.61, "lower_mark_eV": -8.9, "upper_mark_eV": -0.8}, "H 1s": {"electrons_per_atom": 0.6, "centre_eV": -5.17, "lower_mark_eV": -9.8, "upper_mark_eV": -2.9}, "O 2p": {"electrons_per_atom": 4.6, "centre_eV": -3.64, "lower_mark_eV": -7.5, "upper_mark_eV": -0.8}, "N 2p": {"electrons_per_atom": 4.0, "centre_eV": -5.3, "lower_mark_eV": -10.9, "upper_mark_eV": -0.8}, "S 3p": {"electrons_per_atom": 1.4, "centre_eV": -7.45, "lower_mark_eV": -11.0, "upper_mark_eV": -3.6}}, "shares_within_0.3_eV_of_the_valence_band_top_percent": {"C 2p": 62, "O 2p": 30, "N 2p": 3, "H 1s": 2, "the rest": 2}, "shares_within_0.3_eV_of_the_conduction_band_bottom_percent": {"C 2p": 63, "O 2p": 20, "H 1s": 5, "N 2p": 5, "S 3p": 3, "the rest": 4}, "shares_of_the_highest_filled_state_percent": {"C 2p": 64, "O 2p": 27, "N 2p": 5, "H 1s": 2, "the rest": 2}, "shares_of_the_lowest_empty_state_percent": {"C 2p": 63, "O 2p": 18, "H 1s": 8, "N 2p": 4, "S 3p": 2, "the rest": 4}}, "structure": {"cell": {"a": 6.135, "b": 7.371, "c": 7.602, "alpha": 61.88, "beta": 74.1, "gamma": 77.75}, "sites": [["C", "2i", 0.1378, 0.2514, 0.2685], ["C", "2i", 0.2183, 0.4475, 0.1167], ["C", "2i", 0.2676, 0.5863, 0.1644], ["C", "2i", 0.3187, 0.8005, 0.0256], ["H", "2i", 0.0744, 0.0635, 0.5858], ["H", "2i", 0.1872, 0.9077, 0.0666], ["H", "2i", 0.2184, 0.4902, 0.9598], ["H", "2i", 0.3247, 0.8319, 0.8697], ["H", "2i", 0.4803, 0.8254, 0.0413], ["O", "2i", 0.0515, 0.1405, 0.2304], ["O", "2i", 0.2414, 0.2822, 0.7165], ["O", "2i", 0.2674, 0.5387, 0.3635], ["O", "2i", 0.4467, 0.7608, 0.5509], ["N", "2i", 0.149, 0.1957, 0.4671], ["S", "2i", 0.3207, 0.2994, 0.5155]], "relaxed_in": "r²SCAN+rVV10", "starting_structure": "a measured one from the Crystallography Open Database"}, "ground_state": {"method": "r²SCAN+rVV10", "program": "our DFT code", "energy_above_hull_meV_per_atom": 266, "magnetic_order": "none"}, "notes_on_the_results": {"notes": ["What a shell has below the lowest energy that is counted, as in the 2s bands of N, O and F, is left out, so its count can be short. That limit may run through a band here, so the marks and centres of N 2p and S 3p may depend on it.", "The remaining notes are on the crystal's structure and ground state.", "Its volume ends 6% smaller than in the measured structure from which it began. The calculation leaves out thermal and zero-point expansion."]}, "run_times": {"this_property": ["Our DFT code, r²SCAN+rVV10 single point with density of states (30 atoms, 80 k-points, 810-point k-mesh for the density of states): 76 s on 16 vCPUs (Intel Xeon)."]}}